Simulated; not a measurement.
{"formula": "Y3ScC2Te2", "space_group": "P3m1", "property": "relaxed structure and formation energy", "method": {"name": "r²SCAN", "program": "dft", "known_error": "On compounds other than oxides and halides in our tests, it missed measured formation enthalpies by 0.06 eV per atom and volumes by 1.6% on average. Its competing phases and elements may have used any of our builds. Put on one zero, their energies agreed within 0.13 meV per atom in nine of ten, but about one magnetic run in fifty ended in another state."}, "notes": ["A learned potential took the relaxation's first steps, and DFT finished it. No distortion of lower symmetry was looked for, except any that an order of spins or orbitals brings, so the crystal may be unstable against one.", "The values with spin–orbit coupling rest on a further run, with no atom moved. All the others leave it out.", "The hull is built from a list of measured and predicted phases of these elements, in the same method. Most of those were relaxed by a learned potential and then loosely by DFT, which in a few left the potential's cell as it was.", "In our tests the cohesive energies of 22 transition metals missed by 0.4 eV per atom on average, and a compound carries its elements' errors in proportion.", "The states at the Fermi level are averaged over about 0.1 eV.", "A label such as Y1 counts that element's sites, in the structure's order.", "Our list of phases has no other structure of this formula, so none was compared."], "values": {"formation_energy_eV_per_atom": -1.056, "energy_above_hull_meV_per_atom": 38, "cohesive_energy_eV_per_atom": 5.58, "band_gap_eV": 0.0, "states_at_fermi_level_per_eV_per_atom": 0.12, "unenhanced_sommerfeld_coefficient_mJ_per_K2_per_mol_of_atoms": 0.28, "density_g_per_cm3": 5.73, "volume_Å3_per_atom": 21.4, "magnetic_order": "none", "formation_energy_with_spin_orbit_eV_per_atom": -1.053, "band_gap_with_spin_orbit_eV": 0.0, "states_at_fermi_level_with_spin_orbit_per_eV_per_atom": 0.12, "dimensions_of_bonding": 3, "is_polar": true, "nearest_neighbours_Å": {"Sc–C": 2.49, "Y–C": 2.54, "Sc–Te": 2.96, "Y–Te": 3.11}, "neighbours": {"Y1": "3 C at 2.54 Å, 3 Te at 3.11 Å and 3 Sc at 3.30 Å [YC₃Te₃ octahedron, angles 75 to 96°]", "Y2 and Y3": "3 C at 2.55 to 2.56 Å, 3 Te at 3.11 to 3.12 Å and 3 Y at 3.43 Å [YC₃Te₃ octahedron, angles 75 to 96°]", "Sc": "3 C at 2.49 Å, 3 Te at 2.96 Å and 3 Y at 3.30 Å [ScC₃Te₃ octahedron, angles 80 to 99°]", "C1": "6 Y (3 at 2.55 and 3 at 2.56 Å)", "C2": "3 Sc at 2.49 Å and 3 Y at 2.54 Å", "Te1": "3 Sc at 2.96 Å and 3 Y at 3.12 Å", "Te2": "6 Y at 3.11 Å"}, "shortest_distances_of_other_pairs_Å": {"Sc–Sc": 3.79}, "lowest_mixture_of_other_formulas": [{"formula": "Y2CTe", "space_group": "P6_3/mmc", "share_of_atoms": 0.518, "formation_energy_eV_per_atom": -1.092, "structure_is_from": "OQMD"}, {"formula": "Sc4C3", "space_group": "I-43d", "share_of_atoms": 0.219, "formation_energy_eV_per_atom": -0.641, "structure_is_from": "the Materials Project"}, {"formula": "Y5Te6", "space_group": "C2/m", "share_of_atoms": 0.196, "formation_energy_eV_per_atom": -1.653, "structure_is_from": "Alexandria"}, {"formula": "Y2C2Te", "space_group": "Cmcm", "share_of_atoms": 0.067, "formation_energy_eV_per_atom": -0.952, "structure_is_from": "our own calculations"}], "energy_above_that_mixture_meV_per_atom": 38}, "structure": {"cell": {"a": 3.793, "c": 13.735}, "sites": [["Y", "1a", 0, 0, 0], ["Y", "1a", 0, 0, 0.3212], ["Y", "1b", "1/3", "2/3", 0.5131], ["Sc", "1b", "1/3", "2/3", 0.8198], ["C", "1c", "2/3", "1/3", 0.4175], ["C", "1c", "2/3", "1/3", 0.906], ["Te", "1a", 0, 0, 0.6749], ["Te", "1b", "1/3", "2/3", 0.1608]], "relaxed_in": "r²SCAN", "before_relaxation": {"source": "a calculated one from the Open Quantum Materials Database", "space_group": "P3m1", "cell": {"a": 3.781, "c": 13.833}, "sites": [["Y", "1a", 0, 0, 0], ["Y", "1a", 0, 0, 0.3222], ["Y", "1b", "1/3", "2/3", 0.5134], ["Sc", "1b", "1/3", "2/3", 0.8206], ["C", "1c", "2/3", "1/3", 0.4181], ["C", "1c", "2/3", "1/3", 0.9058], ["Te", "1a", 0, 0, 0.6755], ["Te", "1b", "1/3", "2/3", 0.1612]]}}, "notes_on_the_results": {"notes": ["Through its 3 C and 3 Te, Y1 shares a face with 1 Y, edges with 6 Y and 3 Sc, and corners with 6 Y (Y–Te–Y 139°) and 3 Sc. Through its 3 C and 3 Te, Y2 shares a face with 1 Y, edges with 9 Y, and corners with 9 Y (Y–C/Te–Y 139 to 180°). Through its 3 C and 3 Te, Y3 shares a face with 1 Sc, edges with 9 Y, and corners with 3 Y (Y–C–Y 180°) and 6 Sc. Through its 3 C and 3 Te, Sc shares a face with 1 Y, edges with 3 Y and 6 Sc, and corners with 9 Y.", "The formation energy is relative to hcp Y (ferromagnetic in r²SCAN, unlike the real metal; the moments lower that metal by about 40 meV per Y atom), hcp Sc (ferromagnetic in r²SCAN, unlike the real metal; the moments lower that metal by about 40 meV per Sc atom), graphite and trigonal Te.", "No lower state came from starting with parallel spins.", "It has no gap, as the valence and conduction bands overlap, by at least 0.61 eV.", "With spin–orbit coupling it has no gap, as the valence and conduction bands overlap by at least 0.84 eV. Without it there is none, as they overlap by at least 0.61 eV. The two overlaps come from different k-points, so a change in them needn't all be the coupling's."]}, "run_times": {"relaxation_and_ground_state": ["The learned potential PET-MAD, first guess at the structure, which DFT may not use (8 atoms): 19 s on 4 vCPUs (Intel Xeon).", "r²SCAN single point, 5 runs (8 atoms): from 11 s (225 k-points, light settings) to 24 s (676 k-points) on 4 vCPUs (AMD EPYC), summing to 82 s.", "r²SCAN relaxation (8 atoms, 300 k-points, 5 steps): 13 s on 16 vCPUs (AMD EPYC).", "r²SCAN single point with band energies, 2 runs (8 atoms, 324 k-points): 11 s (bands at 178 k-points) and 23 s (bands at 574 k-points) on 16 vCPUs (AMD EPYC).", "r²SCAN single point with band energies (8 atoms, 324 k-points, bands at 26 k-points): 16 s on 4 vCPUs (AMD EPYC).", "r²SCAN single point with density of states (8 atoms, 144 k-points, 1,152-point k-mesh for the density of states): 20 s on 4 vCPUs (AMD EPYC).", "r²SCAN+SOC single point with density of states (8 atoms, 144 k-points, 1,152-point k-mesh for the density of states): 12 s on 16 vCPUs (AMD EPYC).", "r²SCAN+SOC single point with band energies (8 atoms, 144 k-points, bands at 10 k-points): 11 s on 16 vCPUs (AMD EPYC).", "Together these used 28 vCPU-minutes."]}}